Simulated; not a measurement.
{"formula": "SrMgInAl2", "space_group": "Imm2", "property": "plasma frequency and Fermi velocity", "method": {"name": "r²SCAN", "program": "The DFT code and BoltzTraP2 26.3.1", "known_error": "In our tests on 28 metals, its plasma frequencies missed the measured ones by 13% in the median and were mostly too high, most of all in the magnets Fe and FeSn, at 1.7 and 2.6 times the measured."}, "notes": ["BoltzTraP2 interpolated the bands from 258 irreducible k-points. The sums over the Fermi surface are at 300 K, without spin–orbit coupling. The plasma frequency is Drude's, unscreened. All electrons are taken to have one mean free path λ, which isn't calculated. Correlations that make electrons heavier are left out."], "structure": {"cell": {"a": 4.485, "b": 4.582, "c": 12.093}, "sites": [["Sr", "2a", 0, 0, 0], ["Mg", "2b", 0, 0.5, 0.258], ["In", "2a", 0, 0, 0.6128], ["Al", "2a", 0, 0, 0.388], ["Al", "2b", 0, 0.5, 0.7582]], "relaxed_in": "r²SCAN", "starting_structure": "a calculated one from the Alexandria database"}, "values": {"plasma_frequency_eV": 4.22, "rms_fermi_velocity_1e5_m_per_s": 8.34, "resistivity_times_mean_free_path_1e-16_ohm_m2": 23.9, "lowest_plasma_frequency_eV": 2.79, "highest_plasma_frequency_eV": 4.86, "resistivity_times_mean_free_path_along_best_axis_1e-16_ohm_m2": 18.4, "resistivity_times_mean_free_path_along_worst_axis_1e-16_ohm_m2": 49.8}, "ground_state": {"method": "r²SCAN", "program": "dft", "energy_above_hull_meV_per_atom": 17, "magnetic_order": "none"}, "notes_on_the_results": {"notes": ["The plasma frequency is 4.86 eV along a, 4.68 along b and 2.79 along c, with a root mean square of 4.22. On their own k-mesh, these sums have 0.24 states per eV and atom at the Fermi level.", "The resistivity times λ is 18.4 × 10⁻¹⁶ Ω m² along a, 19.6 along b and 49.8 along c, with a harmonic mean of 23.9."]}, "run_times": {"this_property": ["r²SCAN single point with band energies, 2 runs (5 atoms, 432 k-points): 12 s (bands at 110 k-points) and 18 s (bands at 258 k-points) on 4 vCPUs (Intel Xeon).", "r²SCAN single point with band energies (5 atoms, 432 k-points, bands at 320 k-points): 12 s on 16 vCPUs (Intel Xeon).", "BoltzTraP2, band interpolation and Boltzmann transport, 2 runs (5 atoms, 3 bands): 6 s (110 irreducible k-points) and 6 s (258 irreducible k-points) on 4 vCPUs (Intel Xeon).", "Together these used 6.0 vCPU-minutes."]}}